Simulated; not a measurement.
{"series": "Si on the C site of 4H-SiC in a stack of SiO₂ on 4H-SiC(11-20), by its depth at interface 1, 4H-SiC(11-20) under SiO₂", "what_changes": "its depth, and with it the local bonds and strain, and the potential of any built-in field, which in a glass is an accident of this small cell", "about": "These values are gathered from the members' own records, and the series may have further members that aren't given here. A pair of members is compared in the methods that have both. The methods disagree on it if two put it in opposite orders, each by more than any stated margin, and it's otherwise too close to tell if one is within that margin. Signs are counted likewise. A percentage is null where the mean size is within the margin. Agreement between methods doesn't show that they're right.", "quantities": [{"quantity": "the level +2/+1, in eV over the valence edge of 4H-SiC", "methods_and_checks": ["Plane-wave PAW DFT, with waves that fade out about a cutoff of 510 eV and end at 561, the one k-point (¼, ¼, ¼) and 0.01 eV of Gaussian smearing. The meta-GGA r²SCAN and the screened hybrid HSE06 each relaxed all the atoms, at a fixed lattice. Each cell is a periodic stack of 200 to 350 atoms or so, and a charge's images are corrected for in a model of layered dielectrics. Each charge has the lowest form that a search found near that site with the charge kept at the defect. Where a level lies outside the stack's gap, one of its charges is only metastable, and may lie several eV over a form that gives its carrier to the bands. A layer's band edges are calculated apart, in the same functional on a k-mesh, and lined up by the potential at its inner atoms. They are the bulk material's, and lack a thin layer's confinement, though a monolayer's are those of the lone sheet. A crystal's have r²SCAN's shift from spin–orbit coupling, which nothing else has, and a glass's lie in the tails of its bands. Against 10 measured levels of dangling bonds at Si and SiC under SiO₂, HSE06 was 0.58 eV off on average (28% of the gap). That failed our check, as it did no better between like cases than predicting no change. On Si its +1/0 levels were on average 0.31 eV too low (28%), and its 0/−1 levels 0.13 eV too high (12%). On SiC those of a C adatom over a second-layer C, which may not be the measured centre, were 2.01 eV too high (62%). On the hollow site, which was tried afterwards, its +1/0 level was 0.43 eV too low (13%), and its 0/−1 level 0.92 eV too high (28%). Against 46 measured levels of main-group defects in bulk crystals, placed in the middle of such stacks' channels, HSE06 gave a value for 43, and was 0.13 eV off on average (7% of the gap). That missed our marks, but beat predicting no change between like cases. Against 24 measured levels of transition metals placed likewise, HSE06 was 0.18 eV off on average (13% of the gap). That passed our check. Against 9 measured levels in insulators, which are less surely assigned, HSE06 gave a value for 7, and was 0.54 eV off on average (8% of the insulator's calculated gap), mostly too low. That missed our marks, but beat predicting no change between like cases. Against 36 measured valence offsets at insulators, HSE06 was 0.73 eV off on average (36% of their size), mostly too low. That missed our marks, but beat predicting no change between like cases. HSE06's isotropic hyperfine couplings were a median of 22% from 9 measured ones. That missed our marks, but beat predicting no change between like cases."], "members": [{"member": "6.8 Å into the 4H-SiC from interface 1, 4H-SiC(11-20) under SiO₂ (at C90, which was bonded to four Si)", "HSE06": -0.22, "HISS": -0.12, "TASK": -0.38}, {"member": "3.8 Å into the 4H-SiC from interface 1, 4H-SiC(11-20) under SiO₂ (at C114, which was bonded to four Si)", "HSE06": -0.17, "HISS": -0.09, "TASK": -0.33, "r²SCAN": -0.27}, {"member": "2.0 Å into the 4H-SiC from interface 1, 4H-SiC(11-20) under SiO₂ (at C132, which was bonded to four Si)", "note": "In HSE06 these atoms have left their sites in the clean stack, by up to 1.9 Å: in charge +2, +1, 0, −1 and −2, O241. The energies and levels of such a charge include that rearrangement.", "HSE06": 0.73, "HISS": 0.95, "TASK": 0.44, "r²SCAN": 0.33}, {"member": "0.5 Å into the 4H-SiC from interface 1, 4H-SiC(11-20) under SiO₂ (at C146, which was bonded to four Si)", "note": "In HSE06 these two charges are never the lowest together. In HSE06 these atoms have left their sites in the clean stack, by up to 2.1 Å: in charge +1, Si179 and O241; in charge −1 and −2, O241. The energies and levels of such a charge include that rearrangement. In charge 0 the atoms ended in different forms in HSE06 and r²SCAN, so part of their difference is one of structure. In HSE06's charge +1, −1 and −2 one of the interface's own C–O bonds has broken (C154–O241), which takes up to two electrons. A level that breaks it may be the stack's own, and not the defect's.", "HSE06": 0.88, "HISS": 1.37, "TASK": -0.44, "r²SCAN": 0.18}], "agreement": {"margin": 0.05, "HISS against HSE06": {"on_each_member's_sign": {"agree": 4, "disagree": 0}, "on_each_pair's_order": {"agree": 5, "disagree": 0, "too_close_to_tell": 1}, "mean_difference": 0.223, "mean_absolute_difference_as_percent_of_the_mean_size": 44.5, "mean_absolute_difference_in_changes_between_members_as_percent_of_their_mean_size": 32.1}, "TASK against HSE06": {"on_each_member's_sign": {"agree": 3, "disagree": 1}, "on_each_pair's_order": {"agree": 2, "disagree": 3, "too_close_to_tell": 1}, "mean_difference": -0.483, "mean_absolute_difference_as_percent_of_the_mean_size": 96.5, "mean_absolute_difference_in_changes_between_members_as_percent_of_their_mean_size": 86.0}, "r²SCAN against HSE06": {"on_each_member's_sign": {"agree": 3, "disagree": 0}, "on_each_pair's_order": {"agree": 2, "disagree": 1}, "mean_difference": -0.4, "mean_absolute_difference_as_percent_of_the_mean_size": 67.4, "mean_absolute_difference_in_changes_between_members_as_percent_of_their_mean_size": 57.1}}}, {"quantity": "the level +1/0, in eV over the valence edge of 4H-SiC", "methods_and_checks": ["Plane-wave PAW DFT, with waves that fade out about a cutoff of 510 eV and end at 561, the one k-point (¼, ¼, ¼) and 0.01 eV of Gaussian smearing. The meta-GGA r²SCAN and the screened hybrid HSE06 each relaxed all the atoms, at a fixed lattice. Each cell is a periodic stack of 200 to 350 atoms or so, and a charge's images are corrected for in a model of layered dielectrics. Each charge has the lowest form that a search found near that site with the charge kept at the defect. Where a level lies outside the stack's gap, one of its charges is only metastable, and may lie several eV over a form that gives its carrier to the bands. A layer's band edges are calculated apart, in the same functional on a k-mesh, and lined up by the potential at its inner atoms. They are the bulk material's, and lack a thin layer's confinement, though a monolayer's are those of the lone sheet. A crystal's have r²SCAN's shift from spin–orbit coupling, which nothing else has, and a glass's lie in the tails of its bands. Against 10 measured levels of dangling bonds at Si and SiC under SiO₂, HSE06 was 0.58 eV off on average (28% of the gap). That failed our check, as it did no better between like cases than predicting no change. On Si its +1/0 levels were on average 0.31 eV too low (28%), and its 0/−1 levels 0.13 eV too high (12%). On SiC those of a C adatom over a second-layer C, which may not be the measured centre, were 2.01 eV too high (62%). On the hollow site, which was tried afterwards, its +1/0 level was 0.43 eV too low (13%), and its 0/−1 level 0.92 eV too high (28%). Against 46 measured levels of main-group defects in bulk crystals, placed in the middle of such stacks' channels, HSE06 gave a value for 43, and was 0.13 eV off on average (7% of the gap). That missed our marks, but beat predicting no change between like cases. Against 24 measured levels of transition metals placed likewise, HSE06 was 0.18 eV off on average (13% of the gap). That passed our check. Against 9 measured levels in insulators, which are less surely assigned, HSE06 gave a value for 7, and was 0.54 eV off on average (8% of the insulator's calculated gap), mostly too low. That missed our marks, but beat predicting no change between like cases. Against 36 measured valence offsets at insulators, HSE06 was 0.73 eV off on average (36% of their size), mostly too low. That missed our marks, but beat predicting no change between like cases. HSE06's isotropic hyperfine couplings were a median of 22% from 9 measured ones. That missed our marks, but beat predicting no change between like cases."], "members": [{"member": "6.8 Å into the 4H-SiC from interface 1, 4H-SiC(11-20) under SiO₂ (at C90, which was bonded to four Si)", "HSE06": 0.27, "HISS": 0.42, "TASK": 0.04, "r²SCAN": 0.04}, {"member": "3.8 Å into the 4H-SiC from interface 1, 4H-SiC(11-20) under SiO₂ (at C114, which was bonded to four Si)", "HSE06": 0.29, "HISS": 0.45, "TASK": 0.06, "r²SCAN": 0.05}, {"member": "2.0 Å into the 4H-SiC from interface 1, 4H-SiC(11-20) under SiO₂ (at C132, which was bonded to four Si)", "note": "In HSE06 these atoms have left their sites in the clean stack, by up to 1.9 Å: in charge +2, +1, 0, −1 and −2, O241. The energies and levels of such a charge include that rearrangement.", "HSE06": 0.73, "HISS": 1.03, "TASK": 0.32, "r²SCAN": 0.4}, {"member": "0.5 Å into the 4H-SiC from interface 1, 4H-SiC(11-20) under SiO₂ (at C146, which was bonded to four Si)", "note": "In HSE06 these two charges are never the lowest together. In HSE06 these atoms have left their sites in the clean stack, by up to 2.1 Å: in charge +1, Si179 and O241; in charge −1 and −2, O241. The energies and levels of such a charge include that rearrangement. In charge 0 the atoms ended in different forms in HSE06 and r²SCAN, so part of their difference is one of structure. In HSE06's charge +1, −1 and −2 one of the interface's own C–O bonds has broken (C154–O241), which takes up to two electrons. A level that breaks it may be the stack's own, and not the defect's.", "HSE06": 0.82, "HISS": 0.78, "TASK": 1.5, "r²SCAN": 0.61}], "agreement": {"margin": 0.05, "HISS against HSE06": {"on_each_member's_sign": {"agree": 4, "disagree": 0}, "on_each_pair's_order": {"agree": 4, "disagree": 1, "too_close_to_tell": 1}, "mean_difference": 0.143, "mean_absolute_difference_as_percent_of_the_mean_size": 30.8, "mean_absolute_difference_in_changes_between_members_as_percent_of_their_mean_size": 49.3}, "TASK against HSE06": {"on_each_member's_sign": {"agree": 3, "disagree": 0, "too_close_to_tell": 1}, "on_each_pair's_order": {"agree": 5, "disagree": 0, "too_close_to_tell": 1}, "mean_difference": -0.0475, "mean_absolute_difference_as_percent_of_the_mean_size": 73.5, "mean_absolute_difference_in_changes_between_members_as_percent_of_their_mean_size": 156.5}, "r²SCAN against HSE06": {"on_each_member's_sign": {"agree": 2, "disagree": 0, "too_close_to_tell": 2}, "on_each_pair's_order": {"agree": 5, "disagree": 0, "too_close_to_tell": 1}, "mean_difference": -0.253, "mean_absolute_difference_as_percent_of_the_mean_size": 47.9, "mean_absolute_difference_in_changes_between_members_as_percent_of_their_mean_size": 17.7}}}, {"quantity": "the formation energy of charge +2, in eV, with atoms exchanged with their elements and the Fermi level at the valence edge of 4H-SiC", "methods_and_checks": ["Plane-wave PAW DFT, with waves that fade out about a cutoff of 510 eV and end at 561, the one k-point (¼, ¼, ¼) and 0.01 eV of Gaussian smearing. The meta-GGA r²SCAN and the screened hybrid HSE06 each relaxed all the atoms, at a fixed lattice. Each cell is a periodic stack of 200 to 350 atoms or so, and a charge's images are corrected for in a model of layered dielectrics. Each charge has the lowest form that a search found near that site with the charge kept at the defect. Where a level lies outside the stack's gap, one of its charges is only metastable, and may lie several eV over a form that gives its carrier to the bands. A layer's band edges are calculated apart, in the same functional on a k-mesh, and lined up by the potential at its inner atoms. They are the bulk material's, and lack a thin layer's confinement, though a monolayer's are those of the lone sheet. A crystal's have r²SCAN's shift from spin–orbit coupling, which nothing else has, and a glass's lie in the tails of its bands. Against 10 measured levels of dangling bonds at Si and SiC under SiO₂, HSE06 was 0.58 eV off on average (28% of the gap). That failed our check, as it did no better between like cases than predicting no change. On Si its +1/0 levels were on average 0.31 eV too low (28%), and its 0/−1 levels 0.13 eV too high (12%). On SiC those of a C adatom over a second-layer C, which may not be the measured centre, were 2.01 eV too high (62%). On the hollow site, which was tried afterwards, its +1/0 level was 0.43 eV too low (13%), and its 0/−1 level 0.92 eV too high (28%). Against 46 measured levels of main-group defects in bulk crystals, placed in the middle of such stacks' channels, HSE06 gave a value for 43, and was 0.13 eV off on average (7% of the gap). That missed our marks, but beat predicting no change between like cases. Against 24 measured levels of transition metals placed likewise, HSE06 was 0.18 eV off on average (13% of the gap). That passed our check. Against 9 measured levels in insulators, which are less surely assigned, HSE06 gave a value for 7, and was 0.54 eV off on average (8% of the insulator's calculated gap), mostly too low. That missed our marks, but beat predicting no change between like cases. Against 36 measured valence offsets at insulators, HSE06 was 0.73 eV off on average (36% of their size), mostly too low. That missed our marks, but beat predicting no change between like cases. HSE06's isotropic hyperfine couplings were a median of 22% from 9 measured ones. That missed our marks, but beat predicting no change between like cases."], "members": [{"member": "6.8 Å into the 4H-SiC from interface 1, 4H-SiC(11-20) under SiO₂ (at C90, which was bonded to four Si)", "HSE06": 4.08, "HISS": 3.97}, {"member": "3.8 Å into the 4H-SiC from interface 1, 4H-SiC(11-20) under SiO₂ (at C114, which was bonded to four Si)", "HSE06": 4.16, "HISS": 4.04, "r²SCAN": 4.62}, {"member": "2.0 Å into the 4H-SiC from interface 1, 4H-SiC(11-20) under SiO₂ (at C132, which was bonded to four Si)", "note": "In HSE06 these atoms have left their sites in the clean stack, by up to 1.9 Å: in charge +2, +1, 0, −1 and −2, O241. The energies and levels of such a charge include that rearrangement.", "HSE06": 1.1, "HISS": 0.73, "r²SCAN": 1.82}, {"member": "0.5 Å into the 4H-SiC from interface 1, 4H-SiC(11-20) under SiO₂ (at C146, which was bonded to four Si)", "note": "In HSE06 these atoms have left their sites in the clean stack, by up to 2.1 Å: in charge +1, Si179 and O241; in charge −1 and −2, O241. The energies and levels of such a charge include that rearrangement. In charge 0 the atoms ended in different forms in HSE06 and r²SCAN, so part of their difference is one of structure. In HSE06's charge +1, −1 and −2 one of the interface's own C–O bonds has broken (C154–O241), which takes up to two electrons. A level that breaks it may be the stack's own, and not the defect's.", "HSE06": 2.01, "HISS": 1.62, "r²SCAN": 2.87}], "agreement": {"margin": 0.05, "all methods": {"on_each_member's_sign": {"agree": 4, "disagree": 0}, "on_each_pair's_order": {"agree": 6, "disagree": 0}}, "HISS against HSE06": {"on_each_member's_sign": {"agree": 4, "disagree": 0}, "on_each_pair's_order": {"agree": 6, "disagree": 0}, "mean_difference": -0.247, "mean_absolute_difference_as_percent_of_the_mean_size": 8.7, "mean_absolute_difference_in_changes_between_members_as_percent_of_their_mean_size": 9.7}, "r²SCAN against HSE06": {"on_each_member's_sign": {"agree": 3, "disagree": 0}, "on_each_pair's_order": {"agree": 3, "disagree": 0}, "mean_difference": 0.68, "mean_absolute_difference_as_percent_of_the_mean_size": 28.1, "mean_absolute_difference_in_changes_between_members_as_percent_of_their_mean_size": 13.1}}}, {"quantity": "the formation energy of charge +1, in eV, with atoms exchanged with their elements and the Fermi level at the valence edge of 4H-SiC", "methods_and_checks": ["Plane-wave PAW DFT, with waves that fade out about a cutoff of 510 eV and end at 561, the one k-point (¼, ¼, ¼) and 0.01 eV of Gaussian smearing. The meta-GGA r²SCAN and the screened hybrid HSE06 each relaxed all the atoms, at a fixed lattice. Each cell is a periodic stack of 200 to 350 atoms or so, and a charge's images are corrected for in a model of layered dielectrics. Each charge has the lowest form that a search found near that site with the charge kept at the defect. Where a level lies outside the stack's gap, one of its charges is only metastable, and may lie several eV over a form that gives its carrier to the bands. A layer's band edges are calculated apart, in the same functional on a k-mesh, and lined up by the potential at its inner atoms. They are the bulk material's, and lack a thin layer's confinement, though a monolayer's are those of the lone sheet. A crystal's have r²SCAN's shift from spin–orbit coupling, which nothing else has, and a glass's lie in the tails of its bands. Against 10 measured levels of dangling bonds at Si and SiC under SiO₂, HSE06 was 0.58 eV off on average (28% of the gap). That failed our check, as it did no better between like cases than predicting no change. On Si its +1/0 levels were on average 0.31 eV too low (28%), and its 0/−1 levels 0.13 eV too high (12%). On SiC those of a C adatom over a second-layer C, which may not be the measured centre, were 2.01 eV too high (62%). On the hollow site, which was tried afterwards, its +1/0 level was 0.43 eV too low (13%), and its 0/−1 level 0.92 eV too high (28%). Against 46 measured levels of main-group defects in bulk crystals, placed in the middle of such stacks' channels, HSE06 gave a value for 43, and was 0.13 eV off on average (7% of the gap). That missed our marks, but beat predicting no change between like cases. Against 24 measured levels of transition metals placed likewise, HSE06 was 0.18 eV off on average (13% of the gap). That passed our check. Against 9 measured levels in insulators, which are less surely assigned, HSE06 gave a value for 7, and was 0.54 eV off on average (8% of the insulator's calculated gap), mostly too low. That missed our marks, but beat predicting no change between like cases. Against 36 measured valence offsets at insulators, HSE06 was 0.73 eV off on average (36% of their size), mostly too low. That missed our marks, but beat predicting no change between like cases. HSE06's isotropic hyperfine couplings were a median of 22% from 9 measured ones. That missed our marks, but beat predicting no change between like cases."], "members": [{"member": "6.8 Å into the 4H-SiC from interface 1, 4H-SiC(11-20) under SiO₂ (at C90, which was bonded to four Si)", "HSE06": 3.86, "HISS": 3.85, "r²SCAN": 4.21}, {"member": "3.8 Å into the 4H-SiC from interface 1, 4H-SiC(11-20) under SiO₂ (at C114, which was bonded to four Si)", "HSE06": 3.99, "HISS": 3.95, "r²SCAN": 4.34}, {"member": "2.0 Å into the 4H-SiC from interface 1, 4H-SiC(11-20) under SiO₂ (at C132, which was bonded to four Si)", "note": "In HSE06 these atoms have left their sites in the clean stack, by up to 1.9 Å: in charge +2, +1, 0, −1 and −2, O241. The energies and levels of such a charge include that rearrangement.", "HSE06": 1.83, "HISS": 1.68, "r²SCAN": 2.16}, {"member": "0.5 Å into the 4H-SiC from interface 1, 4H-SiC(11-20) under SiO₂ (at C146, which was bonded to four Si)", "note": "In HSE06 these atoms have left their sites in the clean stack, by up to 2.1 Å: in charge +1, Si179 and O241; in charge −1 and −2, O241. The energies and levels of such a charge include that rearrangement. In charge 0 the atoms ended in different forms in HSE06 and r²SCAN, so part of their difference is one of structure. In HSE06's charge +1, −1 and −2 one of the interface's own C–O bonds has broken (C154–O241), which takes up to two electrons. A level that breaks it may be the stack's own, and not the defect's.", "HSE06": 2.89, "HISS": 2.99, "r²SCAN": 3.05}], "agreement": {"margin": 0.05, "all methods": {"on_each_member's_sign": {"agree": 4, "disagree": 0}, "on_each_pair's_order": {"agree": 6, "disagree": 0}}, "HISS against HSE06": {"on_each_member's_sign": {"agree": 4, "disagree": 0}, "on_each_pair's_order": {"agree": 6, "disagree": 0}, "mean_difference": -0.025, "mean_absolute_difference_as_percent_of_the_mean_size": 2.4, "mean_absolute_difference_in_changes_between_members_as_percent_of_their_mean_size": 10.5}, "r²SCAN against HSE06": {"on_each_member's_sign": {"agree": 4, "disagree": 0}, "on_each_pair's_order": {"agree": 6, "disagree": 0}, "mean_difference": 0.297, "mean_absolute_difference_as_percent_of_the_mean_size": 9.5, "mean_absolute_difference_in_changes_between_members_as_percent_of_their_mean_size": 7.9}}}, {"quantity": "the formation energy of charge 0, in eV, with atoms exchanged with their elements", "methods_and_checks": ["Plane-wave PAW DFT, with waves that fade out about a cutoff of 510 eV and end at 561, the one k-point (¼, ¼, ¼) and 0.01 eV of Gaussian smearing. The meta-GGA r²SCAN and the screened hybrid HSE06 each relaxed all the atoms, at a fixed lattice. Each cell is a periodic stack of 200 to 350 atoms or so, and a charge's images are corrected for in a model of layered dielectrics. Each charge has the lowest form that a search found near that site with the charge kept at the defect. Where a level lies outside the stack's gap, one of its charges is only metastable, and may lie several eV over a form that gives its carrier to the bands. A layer's band edges are calculated apart, in the same functional on a k-mesh, and lined up by the potential at its inner atoms. They are the bulk material's, and lack a thin layer's confinement, though a monolayer's are those of the lone sheet. A crystal's have r²SCAN's shift from spin–orbit coupling, which nothing else has, and a glass's lie in the tails of its bands. Against 10 measured levels of dangling bonds at Si and SiC under SiO₂, HSE06 was 0.58 eV off on average (28% of the gap). That failed our check, as it did no better between like cases than predicting no change. On Si its +1/0 levels were on average 0.31 eV too low (28%), and its 0/−1 levels 0.13 eV too high (12%). On SiC those of a C adatom over a second-layer C, which may not be the measured centre, were 2.01 eV too high (62%). On the hollow site, which was tried afterwards, its +1/0 level was 0.43 eV too low (13%), and its 0/−1 level 0.92 eV too high (28%). Against 46 measured levels of main-group defects in bulk crystals, placed in the middle of such stacks' channels, HSE06 gave a value for 43, and was 0.13 eV off on average (7% of the gap). That missed our marks, but beat predicting no change between like cases. Against 24 measured levels of transition metals placed likewise, HSE06 was 0.18 eV off on average (13% of the gap). That passed our check. Against 9 measured levels in insulators, which are less surely assigned, HSE06 gave a value for 7, and was 0.54 eV off on average (8% of the insulator's calculated gap), mostly too low. That missed our marks, but beat predicting no change between like cases. Against 36 measured valence offsets at insulators, HSE06 was 0.73 eV off on average (36% of their size), mostly too low. That missed our marks, but beat predicting no change between like cases. HSE06's isotropic hyperfine couplings were a median of 22% from 9 measured ones. That missed our marks, but beat predicting no change between like cases."], "members": [{"member": "6.8 Å into the 4H-SiC from interface 1, 4H-SiC(11-20) under SiO₂ (at C90, which was bonded to four Si)", "HSE06": 4.12, "HISS": 4.27, "r²SCAN": 4.24}, {"member": "3.8 Å into the 4H-SiC from interface 1, 4H-SiC(11-20) under SiO₂ (at C114, which was bonded to four Si)", "HSE06": 4.27, "HISS": 4.4, "r²SCAN": 4.4}, {"member": "2.0 Å into the 4H-SiC from interface 1, 4H-SiC(11-20) under SiO₂ (at C132, which was bonded to four Si)", "note": "In HSE06 these atoms have left their sites in the clean stack, by up to 1.9 Å: in charge +2, +1, 0, −1 and −2, O241. The energies and levels of such a charge include that rearrangement.", "HSE06": 2.56, "HISS": 2.7, "r²SCAN": 2.55}, {"member": "0.5 Å into the 4H-SiC from interface 1, 4H-SiC(11-20) under SiO₂ (at C146, which was bonded to four Si)", "note": "In HSE06 these atoms have left their sites in the clean stack, by up to 2.1 Å: in charge +1, Si179 and O241; in charge −1 and −2, O241. The energies and levels of such a charge include that rearrangement. In charge 0 the atoms ended in different forms in HSE06 and r²SCAN, so part of their difference is one of structure. In HSE06's charge +1, −1 and −2 one of the interface's own C–O bonds has broken (C154–O241), which takes up to two electrons. A level that breaks it may be the stack's own, and not the defect's.", "HSE06": 3.71, "HISS": 3.76, "r²SCAN": 3.66}], "agreement": {"margin": 0.05, "all methods": {"on_each_member's_sign": {"agree": 4, "disagree": 0}, "on_each_pair's_order": {"agree": 6, "disagree": 0}}, "HISS against HSE06": {"on_each_member's_sign": {"agree": 4, "disagree": 0}, "on_each_pair's_order": {"agree": 6, "disagree": 0}, "mean_difference": 0.118, "mean_absolute_difference_as_percent_of_the_mean_size": 3.2, "mean_absolute_difference_in_changes_between_members_as_percent_of_their_mean_size": 5.6}, "r²SCAN against HSE06": {"on_each_member's_sign": {"agree": 4, "disagree": 0}, "on_each_pair's_order": {"agree": 6, "disagree": 0}, "mean_difference": 0.0475, "mean_absolute_difference_as_percent_of_the_mean_size": 2.1, "mean_absolute_difference_in_changes_between_members_as_percent_of_their_mean_size": 12.1}}}, {"quantity": "the level 0/−1, in eV over the valence edge of 4H-SiC", "methods_and_checks": ["Plane-wave PAW DFT, with waves that fade out about a cutoff of 510 eV and end at 561, the one k-point (¼, ¼, ¼) and 0.01 eV of Gaussian smearing. The meta-GGA r²SCAN and the screened hybrid HSE06 each relaxed all the atoms, at a fixed lattice. Each cell is a periodic stack of 200 to 350 atoms or so, and a charge's images are corrected for in a model of layered dielectrics. Each charge has the lowest form that a search found near that site with the charge kept at the defect. Where a level lies outside the stack's gap, one of its charges is only metastable, and may lie several eV over a form that gives its carrier to the bands. A layer's band edges are calculated apart, in the same functional on a k-mesh, and lined up by the potential at its inner atoms. They are the bulk material's, and lack a thin layer's confinement, though a monolayer's are those of the lone sheet. A crystal's have r²SCAN's shift from spin–orbit coupling, which nothing else has, and a glass's lie in the tails of its bands. Against 10 measured levels of dangling bonds at Si and SiC under SiO₂, HSE06 was 0.58 eV off on average (28% of the gap). That failed our check, as it did no better between like cases than predicting no change. On Si its +1/0 levels were on average 0.31 eV too low (28%), and its 0/−1 levels 0.13 eV too high (12%). On SiC those of a C adatom over a second-layer C, which may not be the measured centre, were 2.01 eV too high (62%). On the hollow site, which was tried afterwards, its +1/0 level was 0.43 eV too low (13%), and its 0/−1 level 0.92 eV too high (28%). Against 46 measured levels of main-group defects in bulk crystals, placed in the middle of such stacks' channels, HSE06 gave a value for 43, and was 0.13 eV off on average (7% of the gap). That missed our marks, but beat predicting no change between like cases. Against 24 measured levels of transition metals placed likewise, HSE06 was 0.18 eV off on average (13% of the gap). That passed our check. Against 9 measured levels in insulators, which are less surely assigned, HSE06 gave a value for 7, and was 0.54 eV off on average (8% of the insulator's calculated gap), mostly too low. That missed our marks, but beat predicting no change between like cases. Against 36 measured valence offsets at insulators, HSE06 was 0.73 eV off on average (36% of their size), mostly too low. That missed our marks, but beat predicting no change between like cases. HSE06's isotropic hyperfine couplings were a median of 22% from 9 measured ones. That missed our marks, but beat predicting no change between like cases."], "members": [{"member": "2.0 Å into the 4H-SiC from interface 1, 4H-SiC(11-20) under SiO₂ (at C132, which was bonded to four Si)", "note": "In HSE06 these atoms have left their sites in the clean stack, by up to 1.9 Å: in charge +2, +1, 0, −1 and −2, O241. The energies and levels of such a charge include that rearrangement.", "HSE06": 3.26, "HISS": 3.64, "TASK": 3.02, "r²SCAN": 2.72}, {"member": "0.5 Å into the 4H-SiC from interface 1, 4H-SiC(11-20) under SiO₂ (at C146, which was bonded to four Si)", "note": "In HSE06 these two charges are never the lowest together. In HSE06 these atoms have left their sites in the clean stack, by up to 2.1 Å: in charge +1, Si179 and O241; in charge −1 and −2, O241. The energies and levels of such a charge include that rearrangement. In charge 0 the atoms ended in different forms in HSE06 and r²SCAN, so part of their difference is one of structure. In HSE06's charge +1, −1 and −2 one of the interface's own C–O bonds has broken (C154–O241), which takes up to two electrons. A level that breaks it may be the stack's own, and not the defect's.", "HSE06": 3.03, "HISS": 3.81, "TASK": 1.93, "r²SCAN": 2.38}], "agreement": {"margin": 0.05, "HISS against HSE06": {"on_each_member's_sign": {"agree": 2, "disagree": 0}, "on_each_pair's_order": {"agree": 0, "disagree": 1}, "mean_difference": 0.58, "mean_absolute_difference_as_percent_of_the_mean_size": 18.4, "mean_absolute_difference_in_changes_between_members_as_percent_of_their_mean_size": 173.9}, "TASK against HSE06": {"on_each_member's_sign": {"agree": 2, "disagree": 0}, "on_each_pair's_order": {"agree": 1, "disagree": 0}, "mean_difference": -0.67, "mean_absolute_difference_as_percent_of_the_mean_size": 21.3, "mean_absolute_difference_in_changes_between_members_as_percent_of_their_mean_size": 373.9}, "r²SCAN against HSE06": {"on_each_member's_sign": {"agree": 2, "disagree": 0}, "on_each_pair's_order": {"agree": 1, "disagree": 0}, "mean_difference": -0.595, "mean_absolute_difference_as_percent_of_the_mean_size": 18.9, "mean_absolute_difference_in_changes_between_members_as_percent_of_their_mean_size": 47.8}}}, {"quantity": "the level −1/−2, in eV over the valence edge of 4H-SiC", "methods_and_checks": ["Plane-wave PAW DFT, with waves that fade out about a cutoff of 510 eV and end at 561, the one k-point (¼, ¼, ¼) and 0.01 eV of Gaussian smearing. The meta-GGA r²SCAN and the screened hybrid HSE06 each relaxed all the atoms, at a fixed lattice. Each cell is a periodic stack of 200 to 350 atoms or so, and a charge's images are corrected for in a model of layered dielectrics. Each charge has the lowest form that a search found near that site with the charge kept at the defect. Where a level lies outside the stack's gap, one of its charges is only metastable, and may lie several eV over a form that gives its carrier to the bands. A layer's band edges are calculated apart, in the same functional on a k-mesh, and lined up by the potential at its inner atoms. They are the bulk material's, and lack a thin layer's confinement, though a monolayer's are those of the lone sheet. A crystal's have r²SCAN's shift from spin–orbit coupling, which nothing else has, and a glass's lie in the tails of its bands. Against 10 measured levels of dangling bonds at Si and SiC under SiO₂, HSE06 was 0.58 eV off on average (28% of the gap). That failed our check, as it did no better between like cases than predicting no change. On Si its +1/0 levels were on average 0.31 eV too low (28%), and its 0/−1 levels 0.13 eV too high (12%). On SiC those of a C adatom over a second-layer C, which may not be the measured centre, were 2.01 eV too high (62%). On the hollow site, which was tried afterwards, its +1/0 level was 0.43 eV too low (13%), and its 0/−1 level 0.92 eV too high (28%). Against 46 measured levels of main-group defects in bulk crystals, placed in the middle of such stacks' channels, HSE06 gave a value for 43, and was 0.13 eV off on average (7% of the gap). That missed our marks, but beat predicting no change between like cases. Against 24 measured levels of transition metals placed likewise, HSE06 was 0.18 eV off on average (13% of the gap). That passed our check. Against 9 measured levels in insulators, which are less surely assigned, HSE06 gave a value for 7, and was 0.54 eV off on average (8% of the insulator's calculated gap), mostly too low. That missed our marks, but beat predicting no change between like cases. Against 36 measured valence offsets at insulators, HSE06 was 0.73 eV off on average (36% of their size), mostly too low. That missed our marks, but beat predicting no change between like cases. HSE06's isotropic hyperfine couplings were a median of 22% from 9 measured ones. That missed our marks, but beat predicting no change between like cases."], "members": [{"member": "2.0 Å into the 4H-SiC from interface 1, 4H-SiC(11-20) under SiO₂ (at C132, which was bonded to four Si)", "note": "In HSE06 these atoms have left their sites in the clean stack, by up to 1.9 Å: in charge +2, +1, 0, −1 and −2, O241. The energies and levels of such a charge include that rearrangement.", "HSE06": 3.45, "HISS": 3.91, "TASK": 3.18, "r²SCAN": 3.04}, {"member": "0.5 Å into the 4H-SiC from interface 1, 4H-SiC(11-20) under SiO₂ (at C146, which was bonded to four Si)", "note": "In HSE06 these two charges are never the lowest together. In HSE06 these atoms have left their sites in the clean stack, by up to 2.1 Å: in charge +1, Si179 and O241; in charge −1 and −2, O241. The energies and levels of such a charge include that rearrangement. In charge 0 the atoms ended in different forms in HSE06 and r²SCAN, so part of their difference is one of structure. In HSE06's charge +1, −1 and −2 one of the interface's own C–O bonds has broken (C154–O241), which takes up to two electrons. A level that breaks it may be the stack's own, and not the defect's.", "HSE06": 2.83, "HISS": 3.3, "TASK": 2.67, "r²SCAN": 2.48}], "agreement": {"margin": 0.05, "HISS against HSE06": {"on_each_member's_sign": {"agree": 2, "disagree": 0}, "on_each_pair's_order": {"agree": 1, "disagree": 0}, "mean_difference": 0.465, "mean_absolute_difference_as_percent_of_the_mean_size": 14.8, "mean_absolute_difference_in_changes_between_members_as_percent_of_their_mean_size": 1.6}, "TASK against HSE06": {"on_each_member's_sign": {"agree": 2, "disagree": 0}, "on_each_pair's_order": {"agree": 1, "disagree": 0}, "mean_difference": -0.215, "mean_absolute_difference_as_percent_of_the_mean_size": 6.8, "mean_absolute_difference_in_changes_between_members_as_percent_of_their_mean_size": 17.7}, "r²SCAN against HSE06": {"on_each_member's_sign": {"agree": 2, "disagree": 0}, "on_each_pair's_order": {"agree": 1, "disagree": 0}, "mean_difference": -0.38, "mean_absolute_difference_as_percent_of_the_mean_size": 12.1, "mean_absolute_difference_in_changes_between_members_as_percent_of_their_mean_size": 9.7}}}, {"quantity": "the formation energy of charge −1, in eV, with atoms exchanged with their elements and the Fermi level at the valence edge of 4H-SiC", "methods_and_checks": ["Plane-wave PAW DFT, with waves that fade out about a cutoff of 510 eV and end at 561, the one k-point (¼, ¼, ¼) and 0.01 eV of Gaussian smearing. The meta-GGA r²SCAN and the screened hybrid HSE06 each relaxed all the atoms, at a fixed lattice. Each cell is a periodic stack of 200 to 350 atoms or so, and a charge's images are corrected for in a model of layered dielectrics. Each charge has the lowest form that a search found near that site with the charge kept at the defect. Where a level lies outside the stack's gap, one of its charges is only metastable, and may lie several eV over a form that gives its carrier to the bands. A layer's band edges are calculated apart, in the same functional on a k-mesh, and lined up by the potential at its inner atoms. They are the bulk material's, and lack a thin layer's confinement, though a monolayer's are those of the lone sheet. A crystal's have r²SCAN's shift from spin–orbit coupling, which nothing else has, and a glass's lie in the tails of its bands. Against 10 measured levels of dangling bonds at Si and SiC under SiO₂, HSE06 was 0.58 eV off on average (28% of the gap). That failed our check, as it did no better between like cases than predicting no change. On Si its +1/0 levels were on average 0.31 eV too low (28%), and its 0/−1 levels 0.13 eV too high (12%). On SiC those of a C adatom over a second-layer C, which may not be the measured centre, were 2.01 eV too high (62%). On the hollow site, which was tried afterwards, its +1/0 level was 0.43 eV too low (13%), and its 0/−1 level 0.92 eV too high (28%). Against 46 measured levels of main-group defects in bulk crystals, placed in the middle of such stacks' channels, HSE06 gave a value for 43, and was 0.13 eV off on average (7% of the gap). That missed our marks, but beat predicting no change between like cases. Against 24 measured levels of transition metals placed likewise, HSE06 was 0.18 eV off on average (13% of the gap). That passed our check. Against 9 measured levels in insulators, which are less surely assigned, HSE06 gave a value for 7, and was 0.54 eV off on average (8% of the insulator's calculated gap), mostly too low. That missed our marks, but beat predicting no change between like cases. Against 36 measured valence offsets at insulators, HSE06 was 0.73 eV off on average (36% of their size), mostly too low. That missed our marks, but beat predicting no change between like cases. HSE06's isotropic hyperfine couplings were a median of 22% from 9 measured ones. That missed our marks, but beat predicting no change between like cases."], "members": [{"member": "2.0 Å into the 4H-SiC from interface 1, 4H-SiC(11-20) under SiO₂ (at C132, which was bonded to four Si)", "note": "In HSE06 these atoms have left their sites in the clean stack, by up to 1.9 Å: in charge +2, +1, 0, −1 and −2, O241. The energies and levels of such a charge include that rearrangement.", "HSE06": 5.82, "HISS": 6.35, "r²SCAN": 5.27}, {"member": "0.5 Å into the 4H-SiC from interface 1, 4H-SiC(11-20) under SiO₂ (at C146, which was bonded to four Si)", "note": "In HSE06 these atoms have left their sites in the clean stack, by up to 2.1 Å: in charge +1, Si179 and O241; in charge −1 and −2, O241. The energies and levels of such a charge include that rearrangement. In charge 0 the atoms ended in different forms in HSE06 and r²SCAN, so part of their difference is one of structure. In HSE06's charge +1, −1 and −2 one of the interface's own C–O bonds has broken (C154–O241), which takes up to two electrons. A level that breaks it may be the stack's own, and not the defect's.", "HSE06": 6.74, "HISS": 7.58, "r²SCAN": 6.04}], "agreement": {"margin": 0.05, "all methods": {"on_each_member's_sign": {"agree": 2, "disagree": 0}, "on_each_pair's_order": {"agree": 1, "disagree": 0}}, "HISS against HSE06": {"on_each_member's_sign": {"agree": 2, "disagree": 0}, "on_each_pair's_order": {"agree": 1, "disagree": 0}, "mean_difference": 0.685, "mean_absolute_difference_as_percent_of_the_mean_size": 10.9, "mean_absolute_difference_in_changes_between_members_as_percent_of_their_mean_size": 33.7}, "r²SCAN against HSE06": {"on_each_member's_sign": {"agree": 2, "disagree": 0}, "on_each_pair's_order": {"agree": 1, "disagree": 0}, "mean_difference": -0.625, "mean_absolute_difference_as_percent_of_the_mean_size": 10.0, "mean_absolute_difference_in_changes_between_members_as_percent_of_their_mean_size": 16.3}}}, {"quantity": "the formation energy of charge −2, in eV, with atoms exchanged with their elements and the Fermi level at the valence edge of 4H-SiC", "methods_and_checks": ["Plane-wave PAW DFT, with waves that fade out about a cutoff of 510 eV and end at 561, the one k-point (¼, ¼, ¼) and 0.01 eV of Gaussian smearing. The meta-GGA r²SCAN and the screened hybrid HSE06 each relaxed all the atoms, at a fixed lattice. Each cell is a periodic stack of 200 to 350 atoms or so, and a charge's images are corrected for in a model of layered dielectrics. Each charge has the lowest form that a search found near that site with the charge kept at the defect. Where a level lies outside the stack's gap, one of its charges is only metastable, and may lie several eV over a form that gives its carrier to the bands. A layer's band edges are calculated apart, in the same functional on a k-mesh, and lined up by the potential at its inner atoms. They are the bulk material's, and lack a thin layer's confinement, though a monolayer's are those of the lone sheet. A crystal's have r²SCAN's shift from spin–orbit coupling, which nothing else has, and a glass's lie in the tails of its bands. Against 10 measured levels of dangling bonds at Si and SiC under SiO₂, HSE06 was 0.58 eV off on average (28% of the gap). That failed our check, as it did no better between like cases than predicting no change. On Si its +1/0 levels were on average 0.31 eV too low (28%), and its 0/−1 levels 0.13 eV too high (12%). On SiC those of a C adatom over a second-layer C, which may not be the measured centre, were 2.01 eV too high (62%). On the hollow site, which was tried afterwards, its +1/0 level was 0.43 eV too low (13%), and its 0/−1 level 0.92 eV too high (28%). Against 46 measured levels of main-group defects in bulk crystals, placed in the middle of such stacks' channels, HSE06 gave a value for 43, and was 0.13 eV off on average (7% of the gap). That missed our marks, but beat predicting no change between like cases. Against 24 measured levels of transition metals placed likewise, HSE06 was 0.18 eV off on average (13% of the gap). That passed our check. Against 9 measured levels in insulators, which are less surely assigned, HSE06 gave a value for 7, and was 0.54 eV off on average (8% of the insulator's calculated gap), mostly too low. That missed our marks, but beat predicting no change between like cases. Against 36 measured valence offsets at insulators, HSE06 was 0.73 eV off on average (36% of their size), mostly too low. That missed our marks, but beat predicting no change between like cases. HSE06's isotropic hyperfine couplings were a median of 22% from 9 measured ones. That missed our marks, but beat predicting no change between like cases."], "members": [{"member": "2.0 Å into the 4H-SiC from interface 1, 4H-SiC(11-20) under SiO₂ (at C132, which was bonded to four Si)", "note": "In HSE06 these atoms have left their sites in the clean stack, by up to 1.9 Å: in charge +2, +1, 0, −1 and −2, O241. The energies and levels of such a charge include that rearrangement.", "HSE06": 9.27, "HISS": 10.25, "r²SCAN": 8.31}, {"member": "0.5 Å into the 4H-SiC from interface 1, 4H-SiC(11-20) under SiO₂ (at C146, which was bonded to four Si)", "note": "In HSE06 these atoms have left their sites in the clean stack, by up to 2.1 Å: in charge +1, Si179 and O241; in charge −1 and −2, O241. The energies and levels of such a charge include that rearrangement. In charge 0 the atoms ended in different forms in HSE06 and r²SCAN, so part of their difference is one of structure. In HSE06's charge +1, −1 and −2 one of the interface's own C–O bonds has broken (C154–O241), which takes up to two electrons. A level that breaks it may be the stack's own, and not the defect's.", "HSE06": 9.57, "HISS": 10.87, "r²SCAN": 8.52}], "agreement": {"margin": 0.05, "all methods": {"on_each_member's_sign": {"agree": 2, "disagree": 0}, "on_each_pair's_order": {"agree": 1, "disagree": 0}}, "HISS against HSE06": {"on_each_member's_sign": {"agree": 2, "disagree": 0}, "on_each_pair's_order": {"agree": 1, "disagree": 0}, "mean_difference": 1.14, "mean_absolute_difference_as_percent_of_the_mean_size": 12.1, "mean_absolute_difference_in_changes_between_members_as_percent_of_their_mean_size": 106.7}, "r²SCAN against HSE06": {"on_each_member's_sign": {"agree": 2, "disagree": 0}, "on_each_pair's_order": {"agree": 1, "disagree": 0}, "mean_difference": -1.0, "mean_absolute_difference_as_percent_of_the_mean_size": 10.7, "mean_absolute_difference_in_changes_between_members_as_percent_of_their_mean_size": 30.0}}}]}